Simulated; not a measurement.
{"formula": "Mo3Co2N", "space_group": "P4_132", "property": "orbital make-up of the electronic states", "method": {"name": "r²SCAN, with Löwdin's projections of the states", "program": "our DFT code", "known_error": "In our tests on 61 crystals, our DFT code and VASP agreed within 0.05 eV on a centre and 1 point on a share nine times in ten, but another choice of orbitals often changes a share by 10 to 60% of itself, and typically moves a centre by 0.1 eV, or by 0.3 for an early metal's d and 0.7 for a metal's p."}, "notes": ["Our DFT code projects the states on free atoms' orbitals, made orthogonal by Löwdin's method, and our own script averages over energy, so counts and shares are approximate.", "A shell's centre is the mean energy of the middle 80% of its filled states, over all its element's atoms, and its marks are the means around their 10% and 90% points. Its count includes its share of the bonds, so a formally empty shell has one too.", "What a shell has below the lowest energy that is counted, as in the 2s bands of N, O and F, is left out, so its count can be short.", "Energies are from the Fermi level, and states are counted down to −12 eV. A shell may have gaps between its marks, so its centre is a mean and needn't be a level. Weight in a distant band can pull a mark far out, and the centre too.", "Densities of states are of both spins, and are converged to about 5%, except beside narrow peaks and in dips. Those at the Fermi level are averaged over about 0.1 eV, so beside a steep edge they take in its tail.", "The rest of the states lies in shells that aren't named, such as most elements' outer s, or in no orbital, as between the atoms. Most metals' empty p shells aren't projected on, so their neighbours' counts and shares take in part of that weight.", "The remaining notes are on the crystal's structure and ground state.", "r²SCAN can give a metal moments that are too large, or that the real one lacks, and can choose the wrong order.", "r²SCAN puts the magnetic metals Cr, Fe and Co too low in energy beside many of their compounds, so this crystal's energy above the hull may be too high."], "structure": {"cell": {"a": 6.636}, "sites": [["Mo", "12d", 0.125, 0.2028, 0.4528], ["Co", "8c", 0.071, 0.071, 0.071], ["N", "4a", 0.375, 0.375, 0.375]], "relaxed_in": "r²SCAN", "starting_structure": "a measured one from the Crystallography Open Database"}, "values": {"filled_shells": {"Mo 4d": {"electrons_per_atom": 5.1, "centre_eV": -3.1, "lower_mark_eV": -6.5, "upper_mark_eV": -0.7}, "Co 3d": {"electrons_per_atom": 7.7, "centre_eV": -2.45, "lower_mark_eV": -4.2, "upper_mark_eV": -0.6}, "N 2p": {"electrons_per_atom": 4.0, "centre_eV": -6.66, "lower_mark_eV": -8.2, "upper_mark_eV": -3.4}}, "states_at_the_fermi_level_per_eV_per_atom": 0.73, "mean_states_per_eV_per_atom_in_ranges_from_the_fermi_level": {"−1.5 to 0 eV": 0.88, "−0.3 to 0 eV": 0.86, "0 to 0.3 eV": 0.84, "0 to 1.5 eV": 0.85}, "shares_at_the_fermi_level_percent": {"Co 3d": 55, "Mo 4d": 39, "N 2p": 2, "the rest": 4}, "states_at_the_fermi_level_per_eV_per_atom_of_its_element": {"Mo 4d": 0.57, "Co 3d": 1.21, "N 2p": 0.084}}, "ground_state": {"method": "r²SCAN", "program": "our DFT code", "energy_above_hull_meV_per_atom": 35, "magnetic_order": "ferromagnetic"}, "notes_on_the_results": {"notes": ["Within 1.5 eV of the Fermi level the density of states, per eV and atom and averaged over about 0.1 eV, is highest (1.26) at +1.40 eV. Within 1.5 eV of the Fermi level it is lowest (0.59) at +0.95 eV."]}, "run_times": {"this_property": ["Our DFT code, r²SCAN single point with density of states (24 atoms, 6×6×6 k-mesh, 10×10×10 k-mesh for the density of states, spin-polarised): 2.2 min on 16 vCPUs (AMD EPYC)."]}}